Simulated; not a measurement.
{"formula": "SrCoO2Br", "space_group": "Cmcm", "property": "altermagnetism and spin splitting", "method": {"name": "r²SCAN+U (U = 2.3 eV on Co)", "program": "dft", "known_error": "Its classing of a given order agreed with a second analysis for all 137 antiferromagnets in our tests, so it is as sure as the calculated order and structure."}, "notes": ["These values belong to the calculated collinear order, which may well not be the real one, and another order would have others.", "The remaining notes are on the crystal's structure and ground state.", "In our tests on oxides, the gap in r²SCAN with a U missed measured ones by 0.5 eV on average, and was about as often too wide as too narrow.", "r²SCAN+U can choose the wrong magnetic order, or give one to a crystal that really has none."], "values": {"is_altermagnet": false, "largest_spin_moment_within_a_sphere_μB": 1.74}, "structure": {"cell": {"a": 5.606, "b": 12.909, "c": 5.368}, "sites": [["Sr", "4c", 0, 0.1171, 0.25], ["Co", "4c", 0, 0.4885, 0.25], ["O", "8e", 0.2792, 0, 0], ["Br", "4c", 0, 0.7511, 0.25]], "relaxed_in": "r²SCAN+U (U = 2.3 eV on Co)", "starting_structure": "a calculated one from the Alexandria database"}, "ground_state": {"method": "r²SCAN+U", "program": "dft", "energy_above_hull_meV_per_atom": 15, "magnetic_order": "antiferromagnetic"}, "notes_on_the_results": {"notes": ["In the calculated order, spins are opposed in all of the Co–Co pairs at 2.70 Å. The real crystal's pattern can be another.", "It isn't an altermagnet, since an inversion takes one spin's atoms to the other's, which makes the two spins' bands the same at every k-point. None of the orders that were searched is one."]}}